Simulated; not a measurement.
{"material": "amorphous SiO₂/largely crystalline HfO₂ with an oxide layer of 50% Ba and 50% Th", "family": "dipole layers between amorphous silica and largely crystalline hafnia", "design": {"dopant": "Ba", "codopant": "Th", "share": 50}, "added_cations_1e14_per_cm2": {"Ba": 3.63, "Th": 3.63}, "method": "Learned potentials made this structure. NEP89 quenched the two films, and PET-MAD relaxed them, and then, with every mass set to 25 u, melted the middle of the stack at 5000 K, held it at 3200 K for 4.5 ps, cooled it to 1400 K in 9 ps and then to 100 K, and relaxed it. r²SCAN at 500 eV (PAW, Γ point, dipole correction) then relaxed it for up to 12 steps, towards 0.12 eV/Å. Atoms tagged 0 stayed where the potentials put them, and those tagged 2 moved as one body. The undoped stacks' and crystalline oxides' values were calculated beforehand in the DFT code, with the same PAW files. A threshold shift is the vacuum step of a blank, which is the same stack with a layer of HfO₂, less this stack's.", "check_against_measurements": "This method missed its check: for six elements, differences between mean shifts were 0.32 V off, where 0.25 was allowed and predicting no change gives 0.44. That supports a large change's direction, and not its size. The other quantities are unchecked. No measured shift was compared for Ba. No measured shift was compared for Th.", "limits": "There is no silicon channel, gate metal or fixed charge, and the layer was put at the interface by hand. The potentials have no explicit long-range electrostatics. PET-MAD's energies favour large dipoles more than r²SCAN's do, so it probably exaggerates differences between layers. The slab's free faces can set its gap. The melt's height is fixed by an assumed volume for each oxide, which the added thickness mostly repeats.", "note": "This is one small glass. Its step scatters from glass to glass by 0.6 to 1.2 V, depending on the layer, so only the mean of many is a prediction. A state's shares are as the DFT code divides it among the atoms, and another division would give other shares.", "zero_of_the_shifts": "The blank only adds HfO₂ to HfO₂, which should shift nothing, yet its vacuum step lies 0.26 ± 0.05 V from that of the stack with no layer, for an unknown cause. So the zero of these shifts is unsure by about that much, and those from the blank were mostly more negative than the measured ones.", "threshold_shift_of_all_cells_V": {"mean": -1.018, "standard_error": 0.074, "cells": 128, "mean_from_the_stack_with_no_layer": -0.753}, "r2SCAN": {"vacuum_step_hafnia_less_silica_eV": -0.345, "slab_gap_eV": 4.245, "highest_filled_state_shares": {"Si": 0.0, "O": 0.95, "Hf": 0.05, "Ba": 0.0, "Th": 0.0}, "lowest_empty_state_shares": {"Si": 0.04, "O": 0.58, "Hf": 0.24, "Ba": 0.05, "Th": 0.1}, "threshold_shift_V": -1.271, "largest_force_left_eV_per_angstrom": 0.093, "dopants": {"Ba": {"effective_coordination_number": 7.19, "oxygen_bond_angstrom": 2.806, "share_of_its_oxygens_on_Si": 0.26, "share_of_its_oxygens_on_Hf": 0.74}, "Th": {"effective_coordination_number": 5.72, "oxygen_bond_angstrom": 2.339, "share_of_its_oxygens_on_Si": 0.48, "share_of_its_oxygens_on_Hf": 0.52}}, "Si_O_Si_bridges": 42, "oxygens_on_one_Si": 12, "O_O_bonds": 0}, "structure_from_the_learned_potentials": {"cell_angstrom": [10.5, 10.5, 30.0], "elements": "Si O Si O O O O O O Si O O O O Si Si O Si O Si O O O O Si O Si Si O O Si O O Si Si Si O O O Si O Si O O O Si Si Si Si O O O O O O O O O O O Si Si O O Si O O Si O O O O Hf O O O O O O O O O O O Hf Hf Hf O Hf O O O O O Hf Hf O O Hf O Hf O O O Hf O O O O Hf Hf O O Hf O O O O Hf Hf O O Hf Hf O O Hf O O Hf O O O Hf Hf O O O Hf O Hf O Hf O O O O O O O O Ba Th Th Th O Ba O O Th Ba O O Ba", "tags": "11101010110010101110000110000110000010011010110111100110111000100001110011112122211211121222111221212222121122212221211121121112211112211221222211111111111111111111", "positions_angstrom": [[2.559, 10.323, 13.912], [10.155, 1.3, 10.584], [0.905, 7.919, 13.436], [9.895, 1.526, 6.367], [5.978, 3.213, 12.63], [2.95, 8.216, 5.644], [1.453, 7.419, 11.98], [3.954, 6.67, 9.069], [8.81, 0.724, 12.93], [9.638, 1.836, 12.065], [7.539, 0.433, 5.598], [5.524, 9.154, 5.57], [9.842, 7.695, 13.632], [8.316, 4.594, 8.01], [6.276, 9.8, 11.077], [4.426, 3.384, 8.892], [2.503, 3.828, 12.945], [7.289, 4.157, 9.225], [1.967, 2.323, 10.7], [0.412, 2.685, 6.91], [1.203, 8.597, 7.556], [1.874, 0.763, 8.534], [1.94, 2.366, 6.493], [7.958, 5.112, 10.396], [8.694, 4.822, 11.831], [10.326, 4.081, 6.345], [7.068, 9.426, 6.04], [8.041, 10.284, 8.639], [0.317, 2.795, 8.538], [5.147, 8.841, 10.322], [2.058, 2.427, 12.33], [9.375, 7.399, 7.59], [2.1, 6.208, 7.139], [9.219, 7.242, 5.972], [4.06, 9.236, 6.299], [2.875, 1.327, 7.344], [0.479, 2.299, 12.884], [3.12, 4.274, 8.564], [8.546, 5.795, 5.647], [8.33, 0.817, 14.518], [3.879, 9.432, 13.919], [1.636, 7.568, 6.366], [6.626, 8.892, 12.353], [5.764, 4.244, 8.539], [7.07, 2.771, 10.109], [5.883, 2.44, 11.224], [8.265, 1.59, 6.475], [4.035, 8.292, 9.287], [1.375, 7.568, 10.412], [4.536, 2.962, 10.454], [7.592, 9.997, 10.141], [0.289, 7.352, 5.44], [3.415, 0.221, 6.3], [10.185, 5.214, 12.211], [2.614, 8.575, 10.036], [9.588, 9.929, 8.304], [7.638, 5.493, 12.926], [5.773, 0.807, 11.407], [4.593, 3.057, 17.529], [7.849, 1.303, 8.054], [10.303, 8.498, 8.353], [2.657, 5.803, 8.613], [1.545, 6.108, 9.734], [7.112, 9.356, 7.672], [8.732, 4.411, 6.466], [4.313, 8.902, 7.85], [8.168, 8.371, 5.438], [0.95, 1.728, 9.59], [1.219, 9.506, 13.476], [10.478, 8.168, 9.918], [4.19, 2.051, 7.99], [7.878, 3.098, 5.974], [4.774, 9.279, 18.777], [6.645, 2.923, 19.831], [8.102, 0.381, 20.915], [7.844, 7.043, 16.312], [0.88, 4.128, 24.561], [0.273, 5.685, 16.179], [4.382, 4.129, 24.561], [0.882, 9.378, 24.561], [9.634, 1.719, 22.552], [5.422, 8.43, 17.078], [6.462, 4.58, 15.957], [7.882, 9.377, 24.56], [8.956, 5.331, 16.782], [2.826, 4.043, 17.488], [6.397, 3.758, 18.051], [4.383, 9.377, 24.561], [2.438, 6.647, 20.348], [6.133, 9.695, 22.741], [6.13, 1.722, 22.552], [9.633, 9.694, 22.74], [8.349, 3.626, 17.709], [8.815, 8.455, 19.46], [6.378, 1.066, 20.329], [2.631, 8.227, 24.132], [4.379, 6.937, 24.499], [6.406, 0.221, 18.48], [9.633, 2.978, 24.134], [1.909, 2.509, 18.783], [4.382, 5.562, 23.031], [7.884, 4.128, 24.562], [7.884, 6.936, 24.502], [4.384, 1.688, 24.508], [7.153, 3.857, 14.198], [2.632, 4.446, 22.743], [4.435, 0.371, 20.672], [3.317, 8.043, 19.236], [9.633, 4.442, 22.739], [6.132, 2.977, 24.135], [9.633, 8.226, 24.132], [6.113, 5.699, 18.453], [0.882, 6.936, 24.505], [4.384, 0.315, 23.036], [2.626, 6.973, 22.548], [4.303, 5.824, 20.886], [0.883, 1.687, 24.507], [2.266, 5.476, 18.754], [10.175, 9.931, 19.976], [5.528, 6.464, 16.437], [2.634, 1.725, 22.553], [6.102, 8.375, 19.984], [9.685, 6.782, 20.322], [2.632, 2.979, 24.136], [0.738, 5.546, 20.941], [1.655, 3.273, 16.074], [2.566, 0.925, 19.744], [6.134, 4.445, 22.743], [6.133, 6.97, 22.549], [6.105, 6.525, 20.404], [7.914, 5.773, 20.891], [0.889, 0.685, 20.963], [0.761, 8.096, 20.307], [7.884, 0.312, 23.034], [0.882, 5.564, 23.032], [1.294, 10.202, 18.732], [9.613, 5.88, 18.603], [7.882, 1.686, 24.503], [0.884, 0.314, 23.035], [3.748, 5.651, 16.485], [7.884, 5.561, 23.032], [9.636, 6.97, 22.55], [6.132, 8.227, 24.131], [2.633, 9.698, 22.744], [2.288, 0.329, 15.441], [2.805, 1.123, 12.935], [10.137, 9.296, 16.687], [9.571, 1.266, 15.409], [7.683, 9.899, 15.063], [9.004, 4.27, 14.902], [3.636, 0.29, 18.122], [9.707, 3.144, 20.184], [0.658, 0.986, 16.868], [7.712, 7.774, 13.94], [0.773, 4.654, 14.256], [1.803, 6.941, 14.354], [1.703, 7.656, 16.993], [5.737, 6.896, 14.529], [8.661, 3.161, 12.144], [8.152, 9.291, 17.454], [4.912, 0.686, 15.827], [7.137, 1.906, 14.727], [9.386, 0.586, 18.518], [4.1, 7.214, 12.706]]}, "structure_after_r2SCAN": {"cell_angstrom": [10.5, 10.5, 30.0], "elements": "Si O Si O O O O O O Si O O O O Si Si O Si O Si O O O O Si O Si Si O O Si O O Si Si Si O O O Si O Si O O O Si Si Si Si O O O O O O O O O O O Si Si O O Si O O Si O O O O Hf O O O O O O O O O O O Hf Hf Hf O Hf O O O O O Hf Hf O O Hf O Hf O O O Hf O O O O Hf Hf O O Hf O O O O Hf Hf O O Hf Hf O O Hf O O Hf O O O Hf Hf O O O Hf O Hf O Hf O O O O O O O O Ba Th Th Th O Ba O O Th Ba O O Ba", "tags": "11101010110010101110000110000110000010011010110111100110111000100001110011112122211211121222111221212222121122212221211121121112211112211221222211111111111111111111", "positions_angstrom": [[2.727, 10.272, 13.765], [10.238, 1.231, 10.565], [1.051, 7.884, 13.44], [9.895, 1.526, 6.367], [6.062, 3.154, 12.606], [2.95, 8.216, 5.644], [1.536, 7.373, 11.962], [3.954, 6.67, 9.069], [8.978, 0.606, 12.891], [9.759, 1.758, 12.053], [7.539, 0.433, 5.598], [5.524, 9.154, 5.57], [10.001, 7.587, 13.649], [8.316, 4.594, 8.01], [6.304, 9.752, 11.088], [4.426, 3.384, 8.892], [2.651, 3.775, 12.892], [7.296, 4.128, 9.22], [2.008, 2.381, 10.63], [0.412, 2.685, 6.91], [1.203, 8.597, 7.556], [1.874, 0.763, 8.534], [1.94, 2.366, 6.493], [8.003, 5.048, 10.389], [8.815, 4.724, 11.778], [10.326, 4.081, 6.345], [7.068, 9.426, 6.04], [8.041, 10.284, 8.639], [0.317, 2.795, 8.538], [5.163, 8.824, 10.316], [2.17, 2.396, 12.253], [9.375, 7.399, 7.59], [2.1, 6.208, 7.139], [9.219, 7.242, 5.972], [4.06, 9.236, 6.299], [2.875, 1.327, 7.344], [0.603, 2.255, 12.841], [3.12, 4.274, 8.564], [8.546, 5.795, 5.647], [8.506, 0.666, 14.478], [4.017, 9.342, 13.692], [1.636, 7.568, 6.366], [6.703, 8.813, 12.321], [5.764, 4.244, 8.539], [7.087, 2.73, 10.075], [5.918, 2.392, 11.203], [8.265, 1.59, 6.475], [4.039, 8.292, 9.291], [1.387, 7.564, 10.408], [4.571, 2.951, 10.45], [7.609, 9.976, 10.135], [0.289, 7.352, 5.44], [3.415, 0.221, 6.3], [10.314, 5.11, 12.098], [2.604, 8.584, 9.998], [9.588, 9.929, 8.304], [7.793, 5.38, 12.899], [5.8, 0.764, 11.397], [4.842, 2.809, 17.361], [7.849, 1.303, 8.054], [10.303, 8.498, 8.353], [2.657, 5.803, 8.613], [1.536, 6.108, 9.715], [7.112, 9.356, 7.672], [8.732, 4.411, 6.466], [4.313, 8.902, 7.85], [8.168, 8.371, 5.438], [0.979, 1.733, 9.575], [1.336, 9.477, 13.429], [10.484, 8.164, 9.92], [4.19, 2.051, 7.99], [7.878, 3.098, 5.974], [5.091, 9.024, 18.733], [6.935, 2.663, 19.728], [8.426, 0.084, 20.812], [8.049, 6.878, 16.248], [1.234, 3.803, 24.459], [0.409, 5.631, 16.094], [4.735, 3.804, 24.459], [1.235, 9.053, 24.46], [9.987, 1.394, 22.45], [5.634, 8.223, 16.983], [6.698, 4.421, 15.887], [8.235, 9.052, 24.459], [9.134, 5.145, 16.717], [3.078, 3.813, 17.358], [6.642, 3.477, 17.942], [4.736, 9.052, 24.459], [2.789, 6.349, 20.27], [6.486, 9.369, 22.64], [6.484, 1.396, 22.45], [9.986, 9.369, 22.639], [8.571, 3.359, 17.548], [9.215, 8.153, 19.292], [6.708, 0.81, 20.258], [2.984, 7.902, 24.03], [4.732, 6.612, 24.397], [6.723, -0.029, 18.403], [9.986, 2.652, 24.032], [2.204, 2.236, 18.64], [4.736, 5.237, 22.929], [8.238, 3.803, 24.46], [8.238, 6.61, 24.4], [4.737, 1.362, 24.406], [7.338, 3.702, 14.133], [2.985, 4.121, 22.641], [4.771, 0.067, 20.559], [3.661, 7.772, 19.189], [9.986, 4.116, 22.637], [6.486, 2.652, 24.033], [9.986, 7.901, 24.031], [6.399, 5.421, 18.361], [1.236, 6.61, 24.404], [4.737, -0.01, 22.934], [2.98, 6.648, 22.446], [4.651, 5.51, 20.79], [1.236, 1.362, 24.405], [2.583, 5.214, 18.661], [10.524, 9.646, 19.873], [5.743, 6.261, 16.386], [2.987, 1.4, 22.452], [6.488, 8.062, 19.834], [10.028, 6.478, 20.222], [2.986, 2.654, 24.034], [1.08, 5.253, 20.84], [1.788, 3.168, 15.996], [2.884, 0.665, 19.622], [6.487, 4.12, 22.642], [6.486, 6.645, 22.448], [6.446, 6.228, 20.306], [8.253, 5.474, 20.796], [1.256, 0.358, 20.867], [1.111, 7.798, 20.193], [8.237, -0.013, 22.932], [1.235, 5.239, 22.93], [1.6, 9.952, 18.595], [9.879, 5.494, 18.553], [8.236, 1.36, 24.402], [1.237, -0.011, 22.933], [3.967, 5.448, 16.378], [8.238, 5.236, 22.93], [9.989, 6.645, 22.448], [6.486, 7.902, 24.03], [2.987, 9.373, 22.642], [2.552, 0.295, 15.3], [2.913, 1.053, 12.754], [10.423, 9.137, 16.55], [9.735, 1.097, 15.385], [7.857, 9.744, 14.999], [9.207, 4.123, 14.817], [3.951, 0.015, 18.028], [9.94, 2.88, 20.022], [0.899, 0.812, 16.772], [7.842, 7.622, 13.862], [0.917, 4.601, 14.202], [1.995, 6.915, 14.32], [1.965, 7.488, 16.995], [5.891, 6.737, 14.474], [8.752, 3.062, 12.107], [8.443, 9.109, 17.37], [5.157, 0.401, 15.737], [7.314, 1.758, 14.646], [9.698, 0.359, 18.448], [4.208, 7.02, 12.676]]}, "run_times": ["melt and quench of 2 cells with the learned potential PET-MAD, 64 runs (164 atoms): 2,105 to 6,146 s each on 4 vCPUs (AMD EPYC, Intel Xeon).", "r²SCAN relaxation, 128 runs (164 atoms): 163 to 2,644 s each on 16 vCPUs (AMD EPYC, Intel Xeon).", "HSE06 single point, 4 runs (164 atoms): 470 to 730 s each on 16 vCPUs (AMD EPYC, Intel Xeon)."]}